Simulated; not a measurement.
{"formula": "SrLaPt4", "space_group": "F-43m", "property": "Bader charges", "method": {"name": "r²SCAN, with Bader's analysis of the density", "program": "our DFT code", "known_error": "In our tests on over 100 crystals, our DFT code's and VASP's mean charges of an element differed by 0.01 e in the median, and by about 0.3 e at most, in perchlorates, where our DFT code's match a calculation with all the electrons."}, "notes": ["A Bader charge is not an oxidation state: in a salt it's usually smaller, and in an alloy it also counts how the atoms share the space.", "Our own script averages the atoms' charges, and gives any maximum of the density on a bond between two like atoms of a non-metal or metalloid to those atoms.", "Electrons between the atoms, as in an electride, count as an atom's unless the density has a maximum there.", "The values leave out spin–orbit coupling."], "values": {"mean_charges_e": {"Sr": 1.35, "La": 1.58, "Pt": -0.73}, "mean_basin_volumes_Å3": {"Sr": 16.2, "La": 20.1, "Pt": 20.8}}, "structure": {"cell": {"a": 7.817}, "sites": [["Sr", "4a", 0, 0, 0], ["La", "4c", 0.25, 0.25, 0.25], ["Pt", "16e", 0.6252, 0.6252, 0.6252]], "relaxed_in": "r²SCAN", "starting_structure": "a calculated one from the Alexandria database"}, "ground_state": {"method": "r²SCAN", "program": "our DFT code", "energy_above_hull_meV_per_atom": 0, "magnetic_order": "none"}, "run_times": {"this_property": ["Our DFT code, r²SCAN single point with Bader charges (6 atoms, 9×9×9 k-mesh): 13 s on 4 vCPUs (AMD EPYC)."]}}